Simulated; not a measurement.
{"formula": "NbVCu", "space_group": "P2_1/m", "property": "magnetic moments under pressure", "method": {"name": "r²SCAN, from cells of slightly less and more volume with the shape and atoms relaxed, at 0 K", "program": "dft", "known_error": "In our tests of r²SCAN on three strongly magnetic metals, the net moment's fall with pressure was within 12% of the measured one in two of them, but three times too small in YFe₂, and in 29 crystals whose d ln m/d ln V was 1 or more, another meta-GGA found no magnetic order in half, and typically differed by a factor of two in the rest."}, "caution": "The crystal's structure or ground state is in some doubt; see the notes after the results.", "structure": {"cell": {"a": 2.611, "b": 4.366, "c": 7.581, "beta": 92.72}, "sites": [["Nb", "2e", 0.0063, 0.25, 0.2302], ["V", "2e", 0.6632, 0.25, 0.57], ["Cu", "2e", 0.4556, 0.25, 0.9078]], "relaxed_in": "r²SCAN", "starting_structure": "a calculated one from the Alexandria database"}, "values": {"log_moment_slope_with_log_volume": 7.76, "hydrostatic_bulk_modulus_GPa": 162}, "ground_state": {"method": "r²SCAN", "program": "dft", "energy_above_hull_meV_per_atom": 75, "magnetic_order": "antiferromagnetic"}, "notes_on_the_results": {"notes": ["With 2% less and more volume (steps of 0.02 in ln V), and the shape and atoms relaxed, in the same magnetic order, the pressure changes by +3.41 and −3.09 GPa, which is a bulk modulus of 162 GPa. Each 1% of volume changes a by 0.27%, b by 0.42% and c by 0.30%, and the angles too.", "The integral of the spin density's size, which is 0.33 μB per atom, changes by −15.61% when squeezed and by +15.42% when stretched, so d ln m/d ln V is 7.76.", "The remaining notes are on the crystal's structure and ground state.", "DFT often gives a metal weak moments that the real one lacks, so this one's may not be real.", "In its magnetic order, a distortion strains the crystal by up to 0.4% and shifts atoms by up to 0.01 Å, which is averaged out in the structure that is given."]}, "run_times": {"this_property": ["r²SCAN relaxation in a fixed cell, 11 runs (12 atoms, 540 k-points, spin-polarised): from 60 s (1 step) to 3.2 min (4 steps) on 16 vCPUs (Intel Xeon), summing to 20 min."]}}